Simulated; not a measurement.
{"formula": "BiMnO3", "space_group": "C2/c", "property": "the optical frequencies, with the atoms that move in each", "method": {"name": "lattice dynamics at Γ, starting from the crystal as relaxed in PBE", "program": "our DFT code", "run_in": "PBE", "as_run": ["Our DFT code calculated the vibrations at Γ by perturbation theory in PBE, for the relaxed crystal, in its magnetic order."], "in_general": "The harmonic frequencies at the zone centre of the primitive cell are calculated in the ground state's own method and magnetic order, for a metal or an insulator. They leave out the longitudinal shift, anharmonicity and the rest of the zone, so they can't show that a crystal is stable. Against 15 or more crystals' measurements, r²SCAN's and HSE06's highest frequency was typically 2 or 3% off, more if soft. Our DFT code gives the force constants, or VASP the forces on displaced atoms, from which our own scripts take them. The scripts impose the crystal's symmetry and the acoustic sum rule, and find the modes.", "caveats": ["The ground state's runs didn't search the filling of the open d or f shell, so a state of lower energy, perhaps with a gap, may have been missed."]}, "notes": ["Our DFT code calculated the vibrations at Γ by perturbation theory in PBE, for the relaxed crystal, in its magnetic order."], "values": {"lowest_optical_vibration_at_Γ_in_cm⁻¹": 42, "highest_vibration_at_Γ_without_the_longitudinal_shift_in_cm⁻¹": 506}, "structure": {"cell": {"a": 9.638, "b": 5.614, "c": 9.784, "beta": 109.23}, "sites": [["Bi", "8f", 0.135, 0.2073, 0.63], ["Mn", "4c", 0.25, 0.25, 0], ["Mn", "4e", 0, 0.2372, 0.25], ["O", "8f", 0.0901, 0.1933, 0.0857], ["O", "8f", 0.1517, 0.4644, 0.3684], ["O", "8f", 0.1469, 0.0309, 0.8428]], "relaxed_in": "PBE", "starting_structure": "a calculated one from the Materials Project"}, "notes_on_the_results": {"notes": ["Optical vibrations at Γ in cm⁻¹, each with the element that has the largest share of its kinetic energy: 42 (78% Bi), 53 (78% Bi), 62 (81% Bi), 64 (93% Bi), 72 (55% O), 74 (55% Bi), 83 (51% Bi), 83 (79% Bi), 88 (94% Bi), 91 (95% Bi), 92 (92% Bi), 115 (74% O), 133 (40% Bi), 155 (54% O), 174 (51% O), 180 (85% O), 197 (58% O), 202 (47% Mn), 208 (97% O), 211 (64% O), 227 (84% O), 234 (55% Mn), 236 (86% O), 244 (55% Mn), 249 (57% O), 263 (82% O), 267 (70% Mn), 269 (71% O), 278 (72% Mn), 282 (58% Mn), 294 (59% O), 302 (61% Mn), 304 (52% O), 319 (70% O), 320 (95% O), 321 (88% O), 321 (66% O), 325 (98% O), 330 (50% O), 331 (52% O), 349 (92% O), 350 (91% O), 354 (90% O), 364 (89% O), 371 (88% O), 379 (79% O), 395 (99% O), 404 (99% O), 407 (87% O), 434 (95% O), 441 (100% O), 457 (97% O), 469 (92% O), 473 (98% O), 475 (95% O), 486 (93% O), 506 (92% O).", "Each element's frequency in cm⁻¹, if one of its atoms moved in every primitive cell, all in step, with the other atoms held, as a root mean square over sites and directions: Bi 105, Mn 267 and O 335. The root mean square of all the frequencies at Γ, with the three acoustic ones as zero, is 289 cm⁻¹."]}, "run_times": {"this_calculation": ["Our DFT code, PBE DFPT Γ-point phonons with their ground state (20 atoms, 375 k-points, spin-polarised): 1.8 h on 16 vCPUs (AMD EPYC)."]}}